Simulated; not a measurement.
{"formula": "Cu3CrTe2S2", "space_group": "Cmm2", "property": "electric field gradients and quadrupole couplings", "method": {"name": "r²SCAN", "program": "dft", "known_error": "In our tests on 74 crystals, none a known magnet or with a U, 83 quadrupole couplings lay typically 10% from the measured ones, but small ones can be far off, and in four salts with nearly degenerate d orbitals Fe's Mössbauer splittings were mostly 1.6 to 3 times too large."}, "notes": ["The gradients are for atoms at rest. Vzz is the tensor's principal value of largest size. A coupling is the size of eQVzz/h, for the isotope's tabulated quadrupole moment Q (Stone, IAEA, INDC(NDS)-0833, 2021). A site's number counts its element's sites in the structure's order.", "Spin–orbit coupling is left out, which can move the gradients at and beside Te. In our tests it moved some heavy elements' by next to nothing, and Bi's in Bi₂Se₃ by over half.", "The remaining notes are on the crystal's structure and ground state.", "Without a U, r²SCAN can turn an insulating sulfide or selenide with moments into a metal, as r²SCAN did GaV₄S₈ in our tests, though most such metals had no gap in HSE06 either.", "r²SCAN can give a metal moments that are too large, or that the real one lacks, and can choose the wrong order."], "caution": "Some of these results are doubtful; see the notes after them.", "values": {"sites": {"Cu1": {"Vzz_1e21_V_per_m2": -2.45, "asymmetry": 0.66, "Vzz_axis": "along c", "isotope": "63Cu", "quadrupole_coupling_size_MHz": 13.0, "highest_NQR_line_MHz": 6.98}, "Cu2": {"Vzz_1e21_V_per_m2": -3.11, "asymmetry": 0.23, "isotope": "63Cu", "quadrupole_coupling_size_MHz": 16.6, "highest_NQR_line_MHz": 8.35}, "Cr": {"Vzz_1e21_V_per_m2": 1.21, "asymmetry": 0.58, "isotope": "53Cr", "quadrupole_coupling_size_MHz": 4.4, "highest_NQR_line_MHz": 2.32}, "Te": {"Vzz_1e21_V_per_m2": -5.38, "asymmetry": 0.15}, "S": {"Vzz_1e21_V_per_m2": -1.06, "asymmetry": 0.79, "isotope": "33S", "quadrupole_coupling_size_MHz": 1.78, "highest_NQR_line_MHz": 0.978}}}, "structure": {"cell": {"a": 7.803, "b": 8.114, "c": 5.682}, "sites": [["Cu", "2a", 0, 0, 0], ["Cu", "4c", 0.25, 0.25, 0.4558], ["Cr", "2a", 0, 0, 0.4787], ["Te", "4d", 0.2663, 0, 0.738], ["S", "4e", 0, 0.2206, 0.2518]], "relaxed_in": "r²SCAN", "starting_structure": "a calculated one, made by putting other elements into a structure from the Materials Project or the Crystallography Open Database and relaxing it with the learned potential PET-OMat"}, "ground_state": {"method": "r²SCAN", "program": "dft", "energy_above_hull_meV_per_atom": 116, "magnetic_order": "antiferromagnetic"}, "notes_on_the_results": {"notes": ["By Löwdin's projections, Cu1's d orbitals hold 9.72 electrons, and dxy + dx²−y² − (dxz + dyz)/2 − dz² is −0.01, with z along the axis of Vzz; Cu2's d orbitals hold 9.72 electrons, and dxy + dx²−y² − (dxz + dyz)/2 − dz² is +0.01, with z along the axis of Vzz. These counts move charge from anions to cations, so they compare only between sites with like neighbours, and to about 0.03 electron. A positive imbalance makes Vzz more positive, but uneven p orbitals, which aren't counted, often outweigh it.", "At Cr, Te and S, a coarser mesh of k-points may change the gradient by up to a quarter, or by 0.04 × 10²¹ V/m² where it is small.", "The gradients are those of the magnetic state, whose order, uneven filling of the orbitals or slight distortion can give a site a gradient or an asymmetry that the structure's symmetry forbids. Where it makes a site's atoms differ, the largest is given. Vzz runs from −3.11 to −2.77 at Cu2. An NQR line leaves out the hyperfine field of that order, which would split it.", "The remaining notes are on the crystal's structure and ground state.", "In its magnetic order, a distortion strains the crystal by up to 0.8%, which is averaged out in the structure that is given."]}, "run_times": {"this_property": ["r²SCAN single point with electric field gradients, 2 runs (16 atoms, spin-polarised): 1.7 min (280 k-points) and 2.9 min (512 k-points) on 16 vCPUs (AMD EPYC).", "r²SCAN single point (16 atoms, 300 k-points, spin-polarised): 2.3 min on 16 vCPUs (AMD EPYC).", "Together these used 1.8 vCPU-hours."]}}